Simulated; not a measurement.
{"formula": "CaAlO(BO3)", "space_group": "Ccc2", "property": "point defect", "of": {"defect": "F on O's site", "site": ["O", "8d", 0.0316, 0.2332, 0.018]}, "method": {"name": "HSE06 supercell at one k-point, with the atoms held where r²SCAN left them after a search in PBEsol, and corrected for its size", "program": "VASP 6.6.1, with our DFT code for the band gap and the permittivities, and pydefect 0.10.1 for the correction", "known_error": "Twenty donors' levels were 0.13 eV from measured ones on average, but the eight deeper than 0.1 eV were 0.3 off and the worst 1.2."}, "notes": ["Only the nearest neighbours are listed, so longer bonds may be left out.", "The remaining notes are on the crystal's structure and ground state.", "The gap in r²SCAN is typically 20 to 30% too narrow, by our tests."], "caution": "Some of these results are doubtful; see the notes after them.", "values": {"host_band_gap_eV": 6.59, "stable_charges": null, "transition_levels": [{"charges": "+1/-1", "above_valence_band_eV": null, "below_conduction_band_eV": null}]}, "structure": {"cell": {"a": 8.259, "b": 15.232, "c": 5.751}, "sites": [["Ca", "8d", 0.1426, 0.093, 0], ["Al", "8d", 0.0136, 0.294, 0.2713], ["B", "8d", 0.2368, 0.39, 0.5342], ["O", "8d", 0.0316, 0.2332, 0.018], ["O", "8d", 0.131, 0.0579, 0.5632], ["O", "8d", 0.1511, 0.3671, 0.7316], ["O", "8d", 0.1881, 0.3611, 0.3169]], "relaxed_in": "r²SCAN", "starting_structure": "a measured one from the Crystallography Open Database"}, "ground_state": {"method": "r²SCAN", "program": "our DFT code", "energy_above_hull_meV_per_atom": 10, "magnetic_order": "none"}, "notes_on_the_results": {"notes": ["Charges from +1 to −1 were calculated, in a supercell of 84 atoms whose images lie 10.1 Å apart. There, at one mean-value k-point, away from Γ, VASP relaxed 13 defect structures with PBEsol, and then, with r²SCAN, the best at each charge that the defect held. A relaxation stops, often at its first step in the second functional, once it is predicted to gain under 4 meV more in the first or 8 meV in the second, and that gain is counted. One that runs out of steps may have up to 50 meV left. The size correction (after Kumagai and Oba) uses a static permittivity of 5.4 to 8.5 by axis. Of three sites it is on the one that is lowest at a charge of +1, by 0.39 and 0.60 eV in PBEsol. Its other charges were started only there, and on another site its levels may differ. Of the four sites that O has, only three were calculated.", "VASP then ran HSE06 on two of the defect's structures and on the perfect cell, with the atoms held. Those are the states that were stable in r²SCAN or might become so, and the hybrid hasn't tested any other charge. The valence-band top is the perfect cell's highest level, moved by r²SCAN's step from its k-point to the true top, and the gap of 6.6 eV is HSE06's by our DFT code.", "As the Fermi level rises through the gap, the defect's charge seems to go from +1 to −1. (+1/−1) isn't settled: at a charge of 0, the search for a trapped electron found only one that has at most a quarter of its orbital on any one atom, and whose depth this method can't give. Such a carrier can still be a small polaron that one atom shares with its neighbours. By r²SCAN or r²SCAN+rVV10, with the self-interaction taken out, most that we examined had over two thirds of their orbital on seven atoms. Whatever that state's energy, the charges +1 and −1 cross 5.59 eV above the valence-band top and 1.00 eV below the conduction-band bottom, so the donor level is at least that deep. The charge of −1 may not be stable at all, since the state at a charge of 0 may lie lower.", "Counting from the valence-band top, the study from r²SCAN's energies, in the same gap, has (+1/−1) unsettled at 5.59 eV.", "At a charge of +1, it has 2 Al at 1.81 Å and 1 Ca at 2.60 Å, where O had 2 Al at 1.73 Å and 1 Ca at 2.33 Å. At a charge of −1, it has 1 Al at 1.85 Å and 2 Ca at 2.19 to 2.30 Å, where O had 2 Al at 1.73 Å and 1 Ca at 2.33 Å (of which 1 Al is now 3.10 Å away), and lies 1.5 Å off the site.", "HSE06 often makes so wide a gap too narrow, by a few tenths of an eV or, in the widest, by over 2 eV, so levels may lie further from one edge or both than is given, and one just inside the true gap may be missed."]}, "run_times": {"this_property": ["Our DFT code, r²SCAN single point (28 atoms, 24 k-points): 9 s on 4 vCPUs (AMD EPYC).", "Our DFT code, HSE06 single point (28 atoms, 24 k-points): 47 s on 16 vCPUs (AMD EPYC).", "Our DFT code, r²SCAN single point with band energies (28 atoms, 48 k-points, bands at 4 k-points): 24 s on 4 vCPUs (AMD EPYC).", "Our DFT code, r²SCAN DFPT Γ-point phonons, permittivity and Born charges with their ground state (28 atoms, 24 k-points, further k-points of its own for the field's response): 74 s on 16 vCPUs (AMD EPYC).", "pydefect, finite-size charge corrections, 17 runs: 2 to 3 s each on 4 vCPUs (AMD EPYC), summing to 35 s.", "Its runs, timed or not, include those on the perfect crystal, and the semilocal search for the defect's structures."]}}